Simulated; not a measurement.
{"formula": "Na2BaMn(PO4)2", "space_group": "P-3m1", "property": "relaxed structure and formation energy", "method": {"name": "r²SCAN+U (U = 1.7 eV on Mn)", "program": "dft", "known_error": "On oxides and halides with a U in our tests, it missed measured formation enthalpies by 0.03 eV per atom and volumes by 1% on average. Its competing phases and elements may have used any of our builds. Put on one zero, their energies agreed within 0.13 meV per atom in nine of ten, but about one magnetic run in fifty ended in another state."}, "notes": ["The hull is built from a list of measured and predicted phases of these elements, in the same method. Most of those were relaxed by a learned potential and then loosely by DFT, which in a few left the potential's cell as it was.", "The energies of the metals with a U, and of O₂, F₂ and Cl₂, each have a shift that is fitted to measured formation enthalpies.", "A label such as O1 counts that element's sites, in the structure's order.", "Our list of phases has no other structure of this formula, so none was compared.", "Its gap is called direct or indirect in the zone of the magnetic cell, which is twice as large as the crystal's primitive cell and folds its bands.", "In our tests on oxides of divalent Mn or Ni, the gap in r²SCAN with a U was mostly too narrow, by up to 1.8 eV.", "r²SCAN+U can choose the wrong magnetic order, or give one to a crystal that really has none."], "caution": "Some of these results are doubtful; see the notes after them.", "values": {"formation_energy_eV_per_atom": -2.712, "energy_above_hull_meV_per_atom": 2, "band_gap_eV": 4.48, "gap_is_direct": false, "least_direct_gap_eV": 4.49, "density_g_per_cm3": 3.97, "volume_Å3_per_atom": 12.78, "magnetic_order": "antiferromagnetic", "kind_of_order_is_decided_in_this_method": true, "net_moment_μB_per_formula_unit": 0.0, "dimensions_of_bonding": 3, "is_polar": false, "nearest_neighbours_Å": {"P–O": 1.53, "Mn–O": 2.15, "Na–O": 2.34, "Ba–O": 2.76}, "neighbours": {"Na": "10 O (1 at 2.34, 6 at 2.71 and 3 at 3.00 Å)", "Ba": "12 O (6 at 2.76 and 6 at 3.13 Å)", "Mn": "6 O at 2.15 Å [MnO₆ octahedron, angles 85 to 95°]", "P": "4 O (1 at 1.53 and 3 at 1.55 Å)", "O1": "1 P at 1.53 Å, 1 Na at 2.34 Å and 3 Ba at 3.13 Å", "O2": "1 P at 1.55 Å, 1 Mn at 2.15 Å (P–O–Mn 162°), 3 Na (2 at 2.71 and 1 at 3.00 Å) and 1 Ba at 2.76 Å"}, "shortest_distances_of_other_pairs_Å": {"Na–P": 3.18, "Na–Mn": 3.38, "Ba–Mn": 3.52, "Na–Ba": 3.84}, "lowest_mixture_of_other_formulas": [{"formula": "NaBaPO4", "space_group": "P3m1", "share_of_atoms": 0.5, "formation_energy_eV_per_atom": -2.942, "structure_is_from": "the Materials Project"}, {"formula": "NaMnPO4", "space_group": "Pnma", "share_of_atoms": 0.5, "formation_energy_eV_per_atom": -2.485, "structure_is_from": "the Materials Project"}], "energy_above_that_mixture_meV_per_atom": 2}, "structure": {"cell": {"a": 5.415, "c": 7.047}, "sites": [["Na", "2d", "1/3", "2/3", 0.3164], ["Ba", "1a", 0, 0, 0], ["Mn", "1b", 0, 0, 0.5], ["P", "2d", "1/3", "2/3", 0.7681], ["O", "2d", "1/3", "2/3", 0.9846], ["O", "6i", 0.1794, 0.8206, 0.6898]], "relaxed_in": "r²SCAN+U (U = 1.7 eV on Mn)", "before_relaxation": {"source": "a calculated one from the Open Quantum Materials Database", "space_group": "P-3m1", "cell": {"a": 5.387, "c": 7.049}, "sites": [["Na", "2d", "1/3", "2/3", 0.3153], ["Ba", "1a", 0, 0, 0], ["Mn", "1b", 0, 0, 0.5], ["P", "2d", "1/3", "2/3", 0.7683], ["O", "2d", "1/3", "2/3", 0.9864], ["O", "6i", 0.1782, 0.8218, 0.6894]]}}, "notes_on_the_results": {"notes": ["A learned potential took the relaxation's first steps, and DFT finished it. Its relaxation looked for no distortion of lower symmetry, except any that an order of spins or orbitals brings. A separate calculation of its harmonic phonons, in the same method, gave an imaginary mode. That may mean that the crystal would distort at 0 K, but in a metal or a magnet it can also be only an error of that calculation. These values are for the structure as given.", "Through its 10 O, Na shares faces with 3 Na, 3 Ba, 3 Mn and 1 P, edges with 3 P, and corners with 6 Na, 3 Ba and 1 P. Through its 12 O, Ba shares faces with 6 Na and 2 Mn, edges with 6 Ba and 6 P, and corners with 6 Na. Through its 6 O, Mn shares faces with 6 Na and 2 Ba, and corners with 6 P. Through its 4 O, P shares a face with 1 Na, edges with 3 Na and 3 Ba, and corners with 1 Na and 3 Mn.", "The formation energy is relative to bcc Na, bcc Ba, Mn's fitted energy, black P (measured enthalpies usually start from red P or else from white P, which lies higher) and O₂'s fitted energy.", "Occupations of the d shells' natural orbitals, out of 1 for each spin, with U = 1.7 eV on Mn: Mn, majority 1.00 × 3, 0.99 × 2 and minority 0.08 × 2, 0.03 × 3."]}, "run_times": {"relaxation_and_ground_state": ["r²SCAN+U single point, 3 runs (spin-polarised): from 10 s (14 atoms, 72 k-points, light settings) to 13 s (28 atoms, 36 k-points, light settings) on 4 vCPUs (AMD EPYC), summing to 35 s.", "r²SCAN+U single point, 4 runs (spin-polarised): from 8 s (28 atoms, 36 k-points, light settings) to 25 s (28 atoms, 144 k-points) on 16 vCPUs (AMD EPYC), summing to 54 s.", "r²SCAN+U relaxation (14 atoms, 72 k-points, spin-polarised, 6 steps): 12 s on 16 vCPUs (AMD EPYC).", "r²SCAN+U single point with band energies, 2 runs (28 atoms, 144 k-points, spin-polarised): 30 s (bands at 10 k-points) and 37 s (bands at 74 k-points) on 16 vCPUs (AMD EPYC).", "Together these used 38 vCPU-minutes."]}}